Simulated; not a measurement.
{"formula": "C4H8Cl2CoO2", "space_group": "C2/c", "property": "phonon spectrum", "method": {"name": "harmonic phonons by finite displacements in r²SCAN+rVV10", "program": "The DFT code for the forces and phonopy 4.13 for the interpolation, with our own scripts for the force constants and sums", "known_error": "In our tests of r²SCAN on magnetic insulators, mostly with a U, the highest optical frequency at Γ, without any longitudinal shift, was typically 1% from the measured one and at worst 35% (17 crystals), and the entropy, which lacks the spins' part, up to 22% too low (4)."}, "notes": ["The force constants are from frozen waves at 6 distinct wavevectors, on a superlattice that is at least 12 Å across.", "The LO–TO splitting is from Born charges and ε∞ found by perturbation theory with PBEsol+U, on the crystal as relaxed in PBEsol+U, with a U of 3.32 eV on Co, so the longitudinal modes and the highest frequency are less sure than the rest.", "The sums over the modes are given whether or not the crystal survives to each temperature, and leave out anharmonicity, thermal expansion and the spins' part.", "An instability between the calculated wavevectors could be missed, as could a weak one to a uniform strain.", "The Debye temperature is that of a Debye spectrum with the same mean frequency, and can lie far from the usual one, which rests on the sound waves.", "The dispersion's lines are in the reciprocal axes of the conventional cell, and run from Γ up to the wave that doubles the primitive cell. A point with * is interpolated, which is least sure for the lowest branches, and can make a real mode imaginary. At ζ = 0 the longitudinal modes have their shift for that direction. Only the lowest and the highest modes are listed, and … stands for the rest.", "Wavevectors q are in the reciprocal axes of the conventional cell. After ≡ comes the shortest equivalent one.", "The remaining notes are on the crystal's structure and ground state.", "Without a U, the gap in r²SCAN+rVV10 of a compound with moments on an open d shell can be several times too narrow.", "r²SCAN+rVV10 can choose the wrong magnetic order, or give one to a crystal that really has none."], "caution": "The crystal's structure or ground state is in some doubt; see the notes after the results.", "structure": {"cell": {"a": 8.14, "b": 13.801, "c": 6.37, "beta": 103.77}, "sites": [["Co", "4e", 0, 0.0543, 0.25], ["H", "8f", 0.0495, 0.2467, 0.0378], ["H", "8f", 0.1128, 0.2165, 0.695], ["H", "8f", 0.1267, 0.3922, 0.6164], ["H", "8f", 0.1461, 0.3663, 0.3495], ["C", "8f", 0.0866, 0.2425, 0.5282], ["C", "8f", 0.1697, 0.3389, 0.5154], ["O", "8f", 0.1504, 0.1712, 0.4025], ["Cl", "8f", 0.1772, 0.0589, 0.9861]], "relaxed_in": "r²SCAN+rVV10", "starting_structure": "a measured one from the Crystallography Open Database"}, "values": {"has_imaginary_modes": false, "highest_frequency_cm-1": 3129, "optical_frequencies_at_gamma_cm-1": [76, 81, 103, 106, 112, 125, 128, 132, 141, 141, 153, 163, 164, 167, 171, 175, 178, 179, 204, 211, 229, 233, 235, 243, 244, 253, 256, 298, 307, 324, 333, 454, 461, 482, 491, 504, 512, 619, 645, 831, 840, 853, 859, 862, 877, 909, 910, 1024, 1036, 1053, 1058, 1071, 1074, 1077, 1097, 1106, 1115, 1132, 1144, 1234, 1247, 1269, 1270, 1319, 1328, 1330, 1332, 1352, 1355, 1381, 1387, 1392, 1396, 1405, 1416, 1457, 1462, 1466, 1467, 1478, 1479, 1492, 1502, 3016, 3019, 3020, 3020, 3040, 3040, 3045, 3047, 3117, 3118, 3118, 3119, 3126, 3128, 3129, 3129], "frequencies_at_zone_boundary_cm-1": {"q = (1/2, 1/2, 0)": [32, 36, 70, 86, 96, 99, 105, 112, 114, 127, 129, 132, 142, 147, 155, 163, 169, 173, 174, 175, 197, 203, 217, 218, 228, 233, 240, 248, 251, 268, 303, 304, 330, 330, 458, 458, 494, 494, 500, 500, 633, 634, 834, 835, 855, 855, 871, 878, 909, 911, 1029, 1032, 1056, 1057, 1073, 1074, 1088, 1090, 1110, 1111, 1139, 1139, 1240, 1240, 1270, 1270, 1323, 1323, 1332, 1332, 1353, 1354, 1383, 1383, 1393, 1394, 1410, 1412, 1461, 1462, 1463, 1466, 1477, 1478, 1498, 1498, 3018, 3018, 3020, 3021, 3040, 3040, 3046, 3046, 3117, 3118, 3118, 3118, 3127, 3127, 3129, 3129], "q = (1, 0, 0) ≡ (0, 1, 0)": [36, 47, 68, 78, 102, 108, 108, 112, 117, 124, 125, 142, 148, 148, 149, 155, 159, 173, 176, 181, 189, 198, 210, 223, 229, 233, 245, 250, 264, 267, 300, 308, 329, 332, 454, 461, 482, 490, 505, 512, 618, 647, 830, 840, 852, 860, 861, 888, 907, 910, 1025, 1036, 1054, 1059, 1071, 1074, 1077, 1100, 1106, 1114, 1132, 1145, 1234, 1247, 1269, 1270, 1319, 1328, 1329, 1332, 1353, 1355, 1380, 1386, 1392, 1396, 1405, 1416, 1459, 1460, 1467, 1467, 1477, 1479, 1492, 1502, 3016, 3019, 3019, 3022, 3040, 3040, 3045, 3047, 3117, 3118, 3118, 3118, 3126, 3128, 3129, 3129], "q = (1/2, 1/2, 1/2)": [40, 60, 74, 82, 85, 100, 100, 114, 116, 125, 126, 138, 144, 151, 157, 161, 168, 173, 179, 189, 189, 202, 214, 226, 230, 241, 243, 247, 253, 253, 302, 308, 315, 343, 448, 465, 486, 490, 505, 512, 626, 636, 833, 838, 855, 856, 863, 879, 909, 910, 1029, 1031, 1054, 1059, 1072, 1075, 1087, 1088, 1108, 1114, 1137, 1140, 1238, 1245, 1269, 1270, 1319, 1327, 1331, 1336, 1352, 1355, 1381, 1385, 1393, 1395, 1411, 1412, 1460, 1462, 1464, 1466, 1468, 1485, 1499, 1500, 3017, 3019, 3019, 3021, 3039, 3041, 3046, 3046, 3118, 3118, 3118, 3118, 3127, 3128, 3128, 3129], "q = (0, 0, 1/2)": [56, 56, 75, 75, 79, 79, 111, 111, 130, 130, 133, 133, 139, 139, 156, 156, 175, 175, 179, 179, 208, 208, 213, 213, 236, 236, 247, 247, 253, 253, 305, 305, 328, 328, 459, 459, 494, 494, 501, 501, 632, 632, 836, 836, 856, 856, 873, 873, 909, 909, 1029, 1029, 1056, 1056, 1073, 1073, 1086, 1086, 1110, 1110, 1139, 1139, 1242, 1242, 1270, 1270, 1325, 1325, 1332, 1332, 1353, 1353, 1384, 1384, 1394, 1394, 1411, 1411, 1460, 1460, 1463, 1463, 1479, 1479, 1500, 1500, 3018, 3018, 3020, 3020, 3040, 3040, 3046, 3046, 3118, 3118, 3118, 3118, 3127, 3127, 3129, 3129], "q = (1, 0, 1/2) ≡ (0, 1, 1/2)": [73, 73, 84, 84, 94, 94, 108, 108, 121, 121, 129, 129, 134, 134, 162, 162, 170, 170, 186, 186, 202, 202, 218, 218, 229, 229, 243, 243, 252, 252, 305, 305, 328, 328, 459, 459, 494, 494, 501, 501, 632, 632, 835, 835, 856, 856, 874, 874, 909, 909, 1029, 1029, 1058, 1058, 1073, 1073, 1086, 1086, 1110, 1110, 1140, 1140, 1242, 1242, 1270, 1270, 1325, 1325, 1332, 1332, 1354, 1354, 1384, 1384, 1393, 1393, 1411, 1411, 1460, 1460, 1464, 1464, 1478, 1478, 1499, 1499, 3018, 3018, 3020, 3020, 3040, 3040, 3046, 3046, 3118, 3118, 3118, 3118, 3128, 3128, 3128, 3128]}, "dispersion_cm-1": {"(ζ, 0, 0)": {"ζ = 0": [0, 0, 0, 77, 81, 103, 106, 115, 125, 128, 132, 141, 143, 153, 163, 164, 167, "…", 3119, 3126, 3128, 3129, 3129], "ζ = 1/2*": [32, 52, 57, 89, 92, 102, 103, 104, 121, 124, 127, 141, 143, 148, 157, "…", 3118, 3118, 3127, 3127, 3129, 3129], "ζ = 1": [36, 47, 68, 78, 102, 108, 108, 112, 117, 124, 125, 142, 148, 148, 149, 155, "…", 3118, 3126, 3128, 3129, 3129]}, "(0, ζ, 0)": {"ζ = 0": [0, 0, 0, 76, 81, 103, 106, 112, 125, 128, 132, 141, 141, 153, 163, 165, 167, "…", 3119, 3126, 3128, 3129, 3129], "ζ = 1/2*": [22, 32, 59, 77, 83, 99, 107, 110, 126, 127, 133, 141, 142, 152, 159, "…", 3119, 3126, 3128, 3129, 3129], "ζ = 1": [36, 47, 68, 78, 102, 108, 108, 112, 117, 124, 125, 142, 148, 148, 149, 155, "…", 3118, 3126, 3128, 3129, 3129]}, "(0, 0, ζ)": {"ζ = 0": [0, 0, 0, 77, 81, 103, 106, 114, 125, 128, 132, 141, 153, 155, 163, 164, 167, "…", 3119, 3126, 3128, 3129, 3129], "ζ = 1/4*": [30, 33, 58, 75, 82, 101, 102, 112, 118, 135, 135, 137, 143, 147, 158, 163, "…", 3118, 3119, 3127, 3128, 3129, 3129], "ζ = 1/2": [56, 56, 75, 75, 79, 79, 111, 111, 130, 130, 133, 133, 139, 139, 156, 156, 175, 175, 179, 179, 208, 208, 213, 213, 236, 236, 247, 247, 253, 253, "…", 3046, 3046, 3117, 3117, 3118, 3118, 3127, 3127, 3129, 3129]}}, "density_of_states": {"bin_width_cm-1": 200, "percent_of_modes": [21, 13, 6, 2, 8, 12, 14, 10, 0, 0, 0, 0, 0, 0, 0, 16]}, "mean_frequency_cm-1": 1104, "mean_frequency_by_element_cm-1": {"Co": 172, "H": 1721, "C": 840, "O": 569, "Cl": 167}, "debye_temperature_of_the_mean_frequency_K": 2118, "widest_gap_cm-1": 1514, "branch_groups": [{"branches": 30, "range_cm-1": [0, 270], "kinetic_energy_percent": {"Cl": 40, "C": 21, "Co": 20, "O": 13}}, {"branches": 2, "range_cm-1": [298, 308], "kinetic_energy_percent": {"H": 37, "O": 33, "C": 29}}, {"branches": 2, "range_cm-1": [315, 343], "kinetic_energy_percent": {"H": 40, "C": 35, "O": 24}}, {"branches": 2, "range_cm-1": [448, 465], "kinetic_energy_percent": {"H": 49, "C": 28, "O": 23}}, {"branches": 4, "range_cm-1": [482, 512], "kinetic_energy_percent": {"C": 44, "O": 35, "H": 20}}, {"branches": 2, "range_cm-1": [618, 648], "kinetic_energy_percent": {"H": 61, "O": 20, "C": 19}}, {"branches": 2, "range_cm-1": [830, 840], "kinetic_energy_percent": {"C": 52, "O": 27, "H": 20}}, {"branches": 4, "range_cm-1": [852, 888], "kinetic_energy_percent": {"H": 36, "C": 36, "O": 27}}, {"branches": 2, "range_cm-1": [907, 911], "kinetic_energy_percent": {"C": 41, "H": 36, "O": 23}}, {"branches": 2, "range_cm-1": [1024, 1036], "kinetic_energy_percent": {"C": 52, "H": 42}}, {"branches": 2, "range_cm-1": [1053, 1060], "kinetic_energy_percent": {"C": 51, "H": 39}}, {"branches": 6, "range_cm-1": [1071, 1115], "kinetic_energy_percent": {"C": 53, "H": 25, "O": 22}}, {"branches": 2, "range_cm-1": [1132, 1145], "kinetic_energy_percent": {"C": 52, "H": 42}}, {"branches": 2, "range_cm-1": [1234, 1247], "kinetic_energy_percent": {"H": 94}}, {"branches": 2, "range_cm-1": [1269, 1271], "kinetic_energy_percent": {"H": 88}}, {"branches": 4, "range_cm-1": [1319, 1336], "kinetic_energy_percent": {"H": 82, "O": 10}}, {"branches": 2, "range_cm-1": [1351, 1355], "kinetic_energy_percent": {"H": 83, "C": 13}}, {"branches": 4, "range_cm-1": [1380, 1396], "kinetic_energy_percent": {"H": 76, "C": 23}}, {"branches": 2, "range_cm-1": [1405, 1416], "kinetic_energy_percent": {"H": 68, "C": 31}}, {"branches": 6, "range_cm-1": [1457, 1486], "kinetic_energy_percent": {"H": 92}}, {"branches": 2, "range_cm-1": [1492, 1502], "kinetic_energy_percent": {"H": 93}}, {"branches": 4, "range_cm-1": [3016, 3022], "kinetic_energy_percent": {"H": 94}}, {"branches": 4, "range_cm-1": [3039, 3047], "kinetic_energy_percent": {"H": 94}}, {"branches": 4, "range_cm-1": [3117, 3119], "kinetic_energy_percent": {"H": 91}}, {"branches": 4, "range_cm-1": [3126, 3129], "kinetic_energy_percent": {"H": 91}}], "zero_point_energy_meV_per_atom": 205.3, "vibrational_free_energy_meV_per_atom": {"50 K": 205, "100 K": 204, "200 K": 198, "298 K": 188, "600 K": 136, "1000 K": 30}, "vibrational_entropy_J_per_K_mol_atoms": {"50 K": 1.1, "100 K": 3.6, "200 K": 8.2, "298 K": 11.8, "600 K": 20.8, "1000 K": 29.8}, "isochoric_heat_capacity_J_per_K_mol_atoms": {"50 K": 2.2, "100 K": 5.1, "200 K": 8.1, "298 K": 10.3, "600 K": 15.6, "1000 K": 19.5}, "isochoric_specific_heat_at_298_K_J_per_g_K": 0.8, "mean_on_site_force_constant_N_per_m": {"Co": 122, "H": 231, "C": 824, "O": 454, "Cl": 66}, "rms_displacement_along_one_axis_at_298_K_Å": {"Co": 0.118, "H": 0.197, "C": 0.136, "O": 0.135, "Cl": 0.134}, "rms_displacement_along_one_axis_at_0_K_Å": {"Co": 0.048, "H": 0.134, "C": 0.066, "O": 0.064, "Cl": 0.06}, "rms_displacement_by_axis_at_298_K_Å": {"Co": {"a": 0.128, "b": 0.106, "c": 0.123}, "H": {"a": 0.186, "b": 0.195, "c": 0.21}, "C": {"a": 0.131, "b": 0.127, "c": 0.15}, "O": {"a": 0.131, "b": 0.123, "c": 0.154}, "Cl": {"a": 0.141, "b": 0.129, "c": 0.131}}}, "ground_state": {"method": "r²SCAN+rVV10", "program": "dft", "energy_above_hull_meV_per_atom": 171, "magnetic_order": "ferromagnetic", "kind_of_order_is_decided_in_this_method": false}, "notes_on_the_results": {"notes": ["The optical frequencies at Γ are without the shift of the longitudinal modes, which takes none above the highest.", "The zone's boundary is listed only where a wave doubles the cell. The softest mode there has 39% of its kinetic energy on Cl, 33% on Co, 13% on C and 12% on O.", "The forces are those of its calculated ferromagnetic order at 0 K.", "The remaining notes are on the crystal's structure and ground state.", "The magnetic order is undecided, since the lowest states are too close to rank with confidence."]}, "run_times": {"this_property": ["r²SCAN+rVV10 single point, 236 runs (spin-polarised): from 27 s (34 atoms, 96 k-points) to 3.1 min (68 atoms, 48 k-points) on 16 vCPUs, summing to 7.5 h.", "PBEsol+U single point, 2 runs (34 atoms, 30 k-points, spin-polarised): 8 to 18 s each on 4 vCPUs (AMD EPYC).", "PBEsol+U single point (34 atoms, 120 k-points, spin-polarised): 18 s on 16 vCPUs (AMD EPYC).", "PBEsol+U search for the lowest filling of the orbitals (34 atoms, 12 k-points, spin-polarised, light settings): 50 s on 4 vCPUs (AMD EPYC).", "PBEsol+U relaxation (34 atoms, 30 k-points, spin-polarised, 10 steps): 24 s on 16 vCPUs (AMD EPYC).", "PBEsol+U single point with band energies, 3 runs (34 atoms, 120 k-points, spin-polarised): from 17 s (bands at 17 k-points) to 28 s (bands at 79 k-points) on 16 vCPUs (AMD EPYC), summing to 68 s.", "PBEsol+U DFPT permittivity and Born charges with their ground state (34 atoms, 40 k-points, 96-point k-mesh for the field's response in a reduced basis, spin-polarised): 3.7 min on 16 vCPUs (AMD EPYC).", "phonopy, phonon spectrum and thermal properties from given force constants (34 atoms): 15 s on 4 vCPUs (AMD EPYC).", "phonopy, phonon density of states from given force constants (34 atoms): 7 s on 4 vCPUs (AMD EPYC).", "phonopy, phonon dispersion from given force constants (34 atoms): 3 s on 4 vCPUs (AMD EPYC).", "Together these used 122 vCPU-hours."]}}